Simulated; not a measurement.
{"formula": "Ba6SrZr(BO3)6", "space_group": "R-3", "property": "point defect", "of": {"defect": "La on Ba's site"}, "method": {"name": "r²SCAN supercell at one k-point, searched from several starting structures in PBEsol, relaxed in VASP, given its energies by single points in our DFT code, corrected for its size, and set against HSE06's band edges", "program": "VASP 6.6.1 for the supercells' structures, with our DFT code for their energies, our DFT code for the band edges and the permittivity, and pydefect 0.10.1 for the correction", "known_error": "Twenty donors' levels were 0.15 eV from measured ones on average, but the seven deeper than 0.1 eV were 0.4 off and the worst 1.4; formation energies were 0.5 eV off for Schottky and Frenkel pairs, nearly all in halides, and a like calculation of neutral oxygen vacancies was 0.8 eV off. All those tests but the oxygen vacancies' had VASP's energies for the supercells, and not our DFT code's. The cells weren't relaxed again in our DFT code, which would usually change the energies only slightly. A capture's relaxation and emission peak are more sensitive to that."}, "notes": ["Charges from +1 to −3 were calculated, in a supercell of 64 atoms whose images lie 9.9 Å apart. There, at one mean-value k-point, away from Γ, VASP relaxed 19 defect structures with PBEsol, and then, with r²SCAN, the best at each charge that the defect held. A relaxation stops, often at its first step in the second functional, once it is predicted to gain under 4 meV more in the first or 8 meV in the second, and that gain is counted. One that runs out of steps may have up to 50 meV left. The size correction (after Kumagai and Oba) uses a static permittivity of 11.6 to 12.1 by axis.", "Where La has a partly filled d or f shell, its levels are less sure, since r²SCAN misplaces such a shell.", "The remaining notes are on the crystal's structure and ground state.", "The gap in r²SCAN is typically 20 to 30% too narrow, by our tests."], "caution": "Some of these results are doubtful; see the notes after them.", "values": {"host_band_gap_eV": 5.88, "stable_charges": null, "transition_levels": [{"charges": "+1/0", "above_valence_band_eV": 4.95, "below_conduction_band_eV": 0.93}, {"charges": "0/-1", "above_valence_band_eV": null, "below_conduction_band_eV": null}, {"charges": "-1/-2", "above_valence_band_eV": null, "below_conduction_band_eV": null}], "formation_energy_with_fermi_level_at_valence_band_top_eV": {"+1": -3.24, "0": 1.7, "-1": null, "-2": 13.01, "-3": 19.36}, "formation_energy_with_fermi_level_in_mid_gap_eV": -0.3, "growth_for_these_energies": {"favours_the_defect": "most", "chemical_potentials_from_elements_at_0_K_eV": {"La": -2.61, "Ba": -1.7}, "in_equilibrium_with": ["solid ZrB₂ from the Materials Project", "solid LaBO₃ from the Materials Project", "solid BaZrO₃ from the Materials Project", "solid Ba₂Sr(BO₃)₂ from OQMD"]}, "unpaired_electrons": {"+1": 0, "0": 1, "-1": 0, "-2": 1}, "capture_of_a_carrier": {"charge_before": 0, "captures": "hole", "zero_phonon_line_eV": 4.95, "relaxation_energy_eV": 1.22, "mean_phonon_energy_meV": 72, "huang_rhys_factor": 16.9, "classical_barrier_to_nonradiative_capture_eV": 2.84, "emission_peak_if_radiative_eV": 3.72, "emission_width_at_300_K_eV": 0.74}}, "structure": {"cell": {"a": 12.982, "c": 9.627}, "sites": [["Ba", "18f", 0.0371, 0.4678, 0.3092], ["Sr", "3a", 0, 0, 0], ["Zr", "3b", 0, 0, 0.5], ["B", "18f", 0.0596, 0.1925, 0.2433], ["O", "18f", 0.0092, 0.2575, 0.1995], ["O", "18f", 0.0377, 0.8692, 0.1605], ["O", "18f", 0.0423, 0.1517, 0.3822]], "relaxed_in": "r²SCAN", "starting_structure": "a calculated one from the Materials Cloud three-dimensional crystals database, as copied in the data set Massive Atomic Diversity"}, "ground_state": {"method": "r²SCAN", "program": "our DFT code", "energy_above_hull_meV_per_atom": 0, "magnetic_order": "none"}, "notes_on_the_results": {"notes": ["Aligned by the mean electrostatic potential, HSE06's valence-band top lies 0.82 eV below r²SCAN's, and its conduction-band bottom 0.39 eV above r²SCAN's, whose gap is 4.66 eV with the supercell's settings. Unless it is said below, a deep level stays put while those edges move, so its depth changes by that edge's shift.", "The formation energies and levels are from single points in our DFT code with r²SCAN, at the same k-point, on the structures that VASP relaxed: the perfect cell's and the defect's at charges of +1, 0, −1, −2 and −3. The elements' energies are our DFT code's too, as the chemical potentials are. The structures, the spins, the orbitals that decide which states count and the relaxation that follows a capture are VASP's. So are r²SCAN's own gap and band edges above, and the energy by which the perfect crystal traps a carrier, which therefore compares only roughly with the energies here.", "At a charge of +1, it has 9 O at 2.42 to 3.14 Å and 2 B at 2.95 to 3.10 Å, where Ba had 9 O at 2.62 to 3.06 Å and 2 B at 3.13 Å. At a charge of 0, with one unpaired electron and 84% of the atoms' spin on one Zr, it has 9 O at 2.44 to 3.14 Å and 2 B at 2.92 to 3.09 Å, where Ba had 9 O at 2.62 to 3.06 Å and 2 B at 3.13 Å. At a charge of −2, with one unpaired electron and 83% of the atoms' spin on one Zr, it has 8 O at 2.42 to 2.97 Å and 2 B at 2.84 to 3.12 Å, where Ba had 9 O at 2.62 to 3.06 Å and 2 B at 3.13 Å (of which 1 B is now 3.34 Å away and 1 O is now 3.60 Å away), and lies 0.4 Å off the site.", "At a charge of 0 the defect can capture a hole from the valence-band top, which frees 4.95 eV. The atoms then move, by 2.9 amu^½ Å in mass-weighted distance, and give 1.22 eV to phonons, so the emission peaks at 3.72 eV. Of that relaxation, 0.35 eV is the correction for the cell's size, mostly for the ions' polarisation beyond it. The motion and its forces are only those within the cell. By the forces that set off that motion, the phonons' mean energy is 72 meV, and so the Huang–Rhys factor is 17. That makes the band 0.70 eV wide at half its height in the cold, and 0.74 eV at 300 K. The two states' parabolas cross 2.8 eV up, which is the classical barrier to capture without light. Any error in HSE06's gap passes into these energies. Stiff modes rule the phonons' mean energy, so the Huang–Rhys factor is a lower bound. The hole is taken from its band's edge, though by this method it first traps itself in this crystal, by 0.92 eV, which would lower the zero-phonon line by as much. In our tests in GaN, this method's emission peaks were 0.15 to 0.9 eV too low.", "The closed shell at a charge of −1 came out unstable beside a stable open one, from whose structure it wasn't started. So a lower form or spin of it may have been missed, and its energy and levels aren't settled.", "These numbers aren't settled, and are only for information. The charges that came out stable are +1, 0 and −2. With the Fermi level at the valence-band top, the formation energy came out at 7.51 eV at a charge of −1. Counted from the valence-band top, the runs put the level (0/−2) at 5.66 eV.", "O₂ is taken as no richer than at 1000 K and 1 bar, and all else is at 0 K. With the Fermi level less than 3.24 eV above the valence-band top its energy is below zero, so it would form until it had pushed the Fermi level back.", "At a charge of −3, where it isn't stable, the last carriers may be the band's own, which only so small a cell holds near the defect. Its structure at a charge of −1 isn't described here, and may differ by bonds that are broken or made. This La has its usual valence at a charge of +1, so at −2 the last electrons may be trapped on the host's atoms beside it. Only the nearest neighbours are listed, so longer bonds may be left out. HSE06 often makes so wide a gap too narrow, by a few tenths of an eV or, in the widest, by over 2 eV, so levels may lie further from one edge or both than is given, and one just inside the true gap may be missed. The edges' error also passes into the formation energies of charged states, and of those with a shallow or localised carrier."]}, "run_times": {"this_property": ["Our DFT code, r²SCAN single point, 7 runs: from 8 s (32 atoms, 3×3×3 k-mesh) to 89 s (64 atoms, 1 k-point, spin-polarised, charged cell) on 4 vCPUs, summing to 4.7 min.", "Our DFT code, HSE06 single point with band energies (32 atoms, 3×3×3 k-mesh, bands at 2 k-points): 2.4 min on 16 vCPUs (AMD EPYC).", "Our DFT code, r²SCAN single point with band energies (32 atoms, 54 k-points, bands at 4 k-points): 21 s on 4 vCPUs (Intel Xeon 6975P-C).", "Our DFT code, r²SCAN DFPT Γ-point phonons, permittivity and Born charges with their ground state (32 atoms, 3×3×3 k-mesh, further k-points of its own for the field's response): 65 s on 16 vCPUs (AMD EPYC).", "pydefect, finite-size charge corrections, 23 runs: 2 to 3 s each on 4 vCPUs (AMD EPYC), summing to 58 s.", "Its runs, timed or not, include those on the perfect crystal, and any on an element, but not those behind its hull of competing phases."]}}